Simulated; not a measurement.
{"formula": "InO", "space_group": "I4/mmm", "property": "surface energy and band edges", "of": {"face": "(1 0 0)", "termination": "InO, with InO at 1.96 Å beneath it as cut"}, "method": {"name": "r²SCAN on a slab, with HSE06 for the band edges that are marked so", "program": "dft", "known_error": "In our tests on ten faces, ionisation energies were on average 0.4 eV off in HSE06 and 0.8 in r²SCAN, and up to 1.1 and 1.7 too low (MgO), and seven faces' affinities 0.3 and 0.4 eV off on average, and up to 0.9 and 1.2; the surface energy is untested."}, "notes": ["The cut breaks 10.7 In–O (2.19 Å) bonds per nm², for the two new faces together.", "The slab is bare and stoichiometric. A learned potential (PET-OMat) chose its cut and starting positions, from which r²SCAN relaxed it, with its middle held. A reconstruction may have been missed.", "The remaining notes are on the crystal's structure and ground state.", "The gap of an oxide of Zn, Cd, In or tetravalent Sn in r²SCAN is often half the real one."], "values": {"surface_energy_J_per_m2": 0.77, "ionisation_energy_eV": 4.97, "electron_affinity_eV": 3.89, "ionisation_energy_hse06_eV": 5.24, "electron_affinity_hse06_eV": 3.6, "gap_at_face_eV": 1.07, "tensile_surface_stress_averaged_over_directions_N_per_m": 1.2, "outer_atoms_move_out_from_slab_middle_A": {"In": -0.1, "O": 0.0}}, "structure": {"cell": {"a": 3.914, "c": 9.507}, "sites": [["In", "4e", 0, 0, 0.1458], ["O", "4d", 0, 0.5, 0.25]], "relaxed_in": "r²SCAN", "starting_structure": "a calculated one from the Alexandria database", "slab": {"atoms": 40, "thickness_A": 19.6, "surface_cell": {"a": 3.91, "b": 9.51, "gamma": 90.0}}}, "ground_state": {"method": "r²SCAN", "program": "dft", "energy_above_hull_meV_per_atom": 0, "magnetic_order": "none"}, "run_times": {"this_property": ["The learned potential PET-OMat, first guess at the structure, which DFT may not use (4 atoms): 9 s on 4 vCPUs (AMD EPYC).", "The learned potential PET-OMat, screening and relaxations of candidate slabs, 3 runs (at most 128 atoms): from 29 s (1 face) to 88 s (12 faces) on 16 vCPUs (Intel Xeon), summing to 2.5 min.", "r²SCAN relaxation in a fixed cell, 6 runs (cell with vacuum): from 7 s (16 atoms, 15 k-points, 4 steps) to 24 s (40 atoms, 16 k-points, 3 steps) on 16 vCPUs (AMD EPYC), summing to 81 s.", "r²SCAN single point, 10 runs: from 6 s (4 atoms, 252 k-points) to 42 s (24 atoms, 36 k-points, cell with vacuum) on 4 vCPUs (AMD EPYC), summing to 2.9 min.", "r²SCAN single point, 3 runs (cell with vacuum): from 11 s (24 atoms, 24 k-points) to 27 s (40 atoms, 36 k-points) on 16 vCPUs (AMD EPYC), summing to 51 s.", "r²SCAN single point with band energies, 3 runs (cell with vacuum): from 19 s (24 atoms, 24 k-points, bands at 46 k-points) to 41 s (40 atoms, 36 k-points, bands at 28 k-points) on 16 vCPUs (AMD EPYC), summing to 86 s.", "r²SCAN single point with band energies, 2 runs (4 atoms, bands at 1 k-point): 4 s (147 k-points) and 5 s (243 k-points) on 4 vCPUs (AMD EPYC).", "HSE06 single point with band energies (4 atoms, 243 k-points, bands at 1 k-point): 9 s on 16 vCPUs (AMD EPYC).", "HSE06 single point, 3 runs (cell with vacuum): from 69 s (16 atoms, 16 k-points) to 3.5 min (28 atoms, 8 k-points) on 16 vCPUs (AMD EPYC), summing to 6.6 min.", "Together these used 3.7 vCPU-hours.", "These runs were for 3 cuts of its faces together."]}}